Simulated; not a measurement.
{"formula": "K2BaOsO4", "space_group": "I-4m2", "property": "magnetic ground state among collinear orders", "method": {"name": "r²SCAN", "program": "dft", "known_error": "On insulators without a U in our tests, it told rightly whether a magnet has a net moment or is an antiferromagnet in 124 of 135, missed measured ordered moments by 0.4 μB on average, and gave an order to 9 of 22 that really have none. Its competing phases and elements may have used any of our builds. Put on one zero, their energies agreed within 0.13 meV per atom in nine of ten, but about one magnetic run in fifty ended in another state."}, "notes": ["The moments are spins alone, and a site's is that within a sphere whose radius is about 0.4 of its atom's shortest bond. That holds only a third to three quarters of a 4d or 5d ion's spin.", "The values with spin–orbit coupling rest on a further run, with no atom moved and the spins started along c. All the others leave it out.", "The magnetic orders were compared without spin–orbit coupling, which is strong on Os, and can change which is lowest."], "caution": "Some of these results are doubtful; see the notes after them.", "structure": {"cell": {"a": 6.285, "c": 7.133}, "sites": [["K", "2a", 0, 0, 0], ["K", "2c", 0, 0.5, 0.25], ["Ba", "2b", 0, 0, 0.5], ["Os", "2d", 0, 0.5, 0.75], ["O", "8h", 0.2879, 0.7879, 0.25]], "relaxed_in": "r²SCAN", "starting_structure": "a calculated one from the Alexandria database"}, "values": {"magnetic_order": "ferromagnetic", "kind_of_order_is_decided_in_this_method": true, "net_moment_μB_per_formula_unit": 2.0, "magnetisation_T": 0.17, "site_moments_μB": {"Os": 0.8, "O": 0.14}, "with_spin_orbit": {"sizes_of_spin_moments_μB": {"Os": 0.76}, "net_spin_moment_μB_per_formula_unit": 1.91}, "without_it_on_the_same_k_points": {"sizes_of_spin_moments_μB": {"Os": 0.8}, "net_spin_moment_μB_per_formula_unit": 2.0}, "list_of_orders": [{"order": "parallel spins", "energy_meV_per_magnetic_atom": 0}, {"order": "spins opposed in half of the Os–Os pairs at 5.70 Å, half at 6.28 Å and all at 7.13 Å", "energy_meV_per_magnetic_atom": 1.5}, {"order": "spins opposed in half of the Os–Os pairs at 5.70 Å, all at 6.28 Å and all at 7.13 Å", "energy_meV_per_magnetic_atom": 1.6}, {"order": "spins opposed in half of the Os–Os pairs at 5.70 Å, all at 6.28 Å and none at 7.13 Å", "energy_meV_per_magnetic_atom": 1.6}, {"order": "spins opposed in all of the Os–Os pairs at 5.70 Å, none at 6.28 Å and none at 7.13 Å", "energy_meV_per_magnetic_atom": 4.5}]}, "ground_state": {"method": "r²SCAN", "program": "dft", "energy_above_hull_meV_per_atom": 5}, "notes_on_the_results": {"notes": ["By their coarse meshes of k-points, the list's energies can be several meV off.", "This is the lowest state found from eight collinear starts. The list's distances and energies, per Os, are from rougher runs with fewer k-points, on the structure relaxed from parallel spins. With the full k-points, and relaxed only where that promised a gain, the best other state lies 1.5 meV per Os higher. The list leaves out further states, from +2.1 up.", "Without a U, the gap in r²SCAN of a compound with moments on an open d shell can be several times too narrow."]}}